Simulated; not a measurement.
{"formula": "Na3Ca2AmO6", "space_group": "C2/m", "property": "Bader charges", "method": {"name": "r²SCAN, with Bader's analysis of the density", "program": "our DFT code", "known_error": "In our tests on over 100 crystals, our DFT code's and VASP's mean charges of an element differed by 0.01 e in the median, and by about 0.3 e at most, in perchlorates, where our DFT code's match a calculation with all the electrons."}, "notes": ["A Bader charge is not an oxidation state: in a salt it's usually smaller, and in an alloy it also counts how the atoms share the space.", "Our own script averages the atoms' charges, and gives any maximum of the density on a bond between two like atoms of a non-metal or metalloid to those atoms.", "The values leave out spin–orbit coupling.", "The remaining notes are on the crystal's structure and ground state.", "Nearly all the compounds of Am from which the hull is built are copies of like elements' compounds, so a missing competing phase is likelier than usual.", "A partly filled 5f shell has several states in r²SCAN, and a calculation can end in one that is up to 0.1 eV per atom above the lowest, with another gap and another ranking of the magnetic orders. In our tests against measurement, r²SCAN bound trivalent americium too weakly, by about 0.8 eV for each Am atom, and tetravalent by 0.4. So it can make americium divalent where it really isn't.", "r²SCAN puts the filled 5f levels of americium too high and the empty ones too low, so the real gap may be much wider than r²SCAN's, as it was by 1.5 to 2 eV in our tests of three dioxides.", "With spin–orbit coupling a gap in r²SCAN is usually too narrow, so it needn't be nearer the real one than the gap without.", "r²SCAN can choose the wrong magnetic order, or give one to a crystal that really has none."], "caution": "The crystal's structure or ground state is in some doubt; see the notes after the results.", "values": {"mean_charges_e": {"Na": 0.87, "Ca": 1.54, "Am": 2.33, "O": -1.33}, "mean_basin_volumes_Å3": {"Na": 8.5, "Ca": 11.6, "Am": 14.7, "O": 16.6}}, "structure": {"cell": {"a": 5.871, "b": 10.167, "c": 5.814, "beta": 109.89}, "sites": [["Na", "2a", 0, 0, 0], ["Na", "4g", 0, 0.3336, 0], ["Ca", "4h", 0, 0.1669, 0.5], ["Am", "2d", 0, 0.5, 0.5], ["O", "4i", 0.2658, 0, 0.7123], ["O", "8j", 0.2264, 0.3464, 0.7186]], "relaxed_in": "r²SCAN", "starting_structure": "a guess, made by putting other elements into another crystal's structure, with its cell estimated from like compounds, by learned potentials and a fit to DFT's volumes"}, "ground_state": {"method": "r²SCAN", "program": "our DFT code", "energy_above_hull_meV_per_atom": 0, "magnetic_order": "ferromagnetic", "kind_of_order_is_decided_in_this_method": false}, "notes_on_the_results": {"notes": ["The remaining notes are on the crystal's structure and ground state.", "The ground state's moments on americium are the spins alone, without the orbital moments that spin–orbit coupling brings. The real moments on americium, and their order, may be quite different, or they may vanish.", "The magnetic order is undecided, since the lowest states are too close to rank with confidence.", "The gap depends on the order: in r²SCAN and on the same k-points, another state, with opposed spins and no net moment, has a gap that is 0.11 eV wider."]}, "run_times": {"this_property": ["Our DFT code, r²SCAN single point with Bader charges (12 atoms, 294 k-points, spin-polarised): 45 s on 16 vCPUs (Intel Xeon)."]}}